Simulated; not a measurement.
{"formula": "GeO2", "space_group": "Ima2", "property": "piezoelectric response", "method": {"name": "r²SCAN, from the Berry phases and stresses of strained cells, the Born charges and the vibrations at Γ, at 0 K", "program": "dft", "known_error": "In our tests of r²SCAN on three crystals like wurtzite, d₃₃ was 2 to 20% from the measured one, and a soft crystal's coefficients, or those whose electrons' and atoms' parts largely cancel, can be much further off."}, "notes": ["The coefficients are the independent ones of one domain, in Voigt's notation, with x along a and y in the plane of a and b. e is for a held strain, and d for a free crystal. Both change sign in the inverted crystal.", "The remaining notes are on the crystal's structure and ground state.", "The gap in r²SCAN is typically 20 to 30% too narrow, by our tests."], "caution": "Some of these results are doubtful; see the notes after them.", "values": {"largest_longitudinal_e_C_per_m2": 0.29, "largest_longitudinal_d_pC_per_N": 8.1, "largest_shear_d_pC_per_N": 10.7, "size_of_hydrostatic_d_pC_per_N": null, "largest_longitudinal_g_mV_m_per_N": 194, "largest_thickness_coupling_k2_percent": 4.9, "largest_shear_thickness_coupling_k2_percent": 7.7, "largest_clamped_film_e31f_C_per_m2": 0.46, "largest_harvesting_figure_GPa": 5.3, "e_C_per_m2": {"e15": 0.1, "e24": 0.07, "e31": 0.36, "e32": 0.2, "e33": -0.29}, "d_pC_per_N": {"d15": 7.3, "d24": 7.1, "d31": 3.7, "d32": 1.5, "d33": -8.1}, "elastic_constants_GPa": {"C11": 110, "C12": 48.3, "C13": 15.0, "C22": 37.7, "C23": 5.0, "C33": 43.7, "C44": 10.4, "C55": 13.5, "C66": 27.2}}, "structure": {"cell": {"a": 10.893, "b": 8.327, "c": 5.086}, "sites": [["Ge", "8c", 0.105, 0.139, 0], ["O", "4a", 0, 0, 0.1136], ["O", "4b", 0.25, 0.0585, 0.0655], ["O", "8c", 0.0853, 0.1785, 0.6659]], "relaxed_in": "r²SCAN", "starting_structure": "a calculated one from the Alexandria database"}, "ground_state": {"method": "r²SCAN", "program": "dft", "energy_above_hull_meV_per_atom": 96, "magnetic_order": "none"}, "notes_on_the_results": {"notes": ["The longitudinal e is largest in size along c, at −0.29 C/m². Of that, +0.23 comes from the electrons with the atoms held, and −0.52 from the atoms' shifts, to which the vibration at 842 cm⁻¹ (90% O and 10% Ge, by kinetic energy) gives −0.47.", "A plate's most nearly longitudinal thickness vibration has a coupling k² of up to 4.9%, with the plate's normal along c. Along it, the static permittivity with the cell held is 4.3, and the stiffness against stretching is 44 GPa. A shear thickness vibration's k² is up to 7.7%, with the normal along (x, y, z) = (0.46, 0.00, 0.89). Its motion is along (x, y, z) = (0.77, 0.00, −0.64), with an e of 0.28 C/m² in size and a stiffness at zero field of 23.9 GPa. The static permittivity along that normal is 4.3.", "In a film that its substrate holds in the plane, the transverse coefficient e₃₁,f, which is the charge on its faces for a stretch in the plane, is up to 0.46 C/m² in size, with the film's normal along c. With that normal, e₃₁,f is +0.46 C/m² for a stretch along (x, y, z) = (1.00, 0.00, 0.00), against +0.23 for one across that. Of the +0.46, −0.11 comes from the electrons with the atoms held, and +0.57 from the atoms' shifts, to which the vibration at 564 cm⁻¹ (57% O and 43% Ge, by kinetic energy) gives +0.35. The harvesting figure e₃₁,f²/ε is up to 5.3 GPa, with the normal along c, where the film's relative permittivity is 4.5.", "In size, the largest longitudinal d is 8.1 pC/N, along c. The largest voltage coefficient g of a plate with electrodes on its faces, which is d over the free crystal's permittivity, both along its normal, is 194 mV m/N, along c. The largest shear coefficient of any cut is 10.7 pC/N in size, with the field along (x, y, z) = (0.52, 0.00, 0.85), and the shear in a plane that contains the field. The hydrostatic coefficient is too unsure to count as a result, since a small error in the forces would change it by more than a quarter. For a field along the polar axis, in whichever sense gives the larger result, the least of the three principal strain coefficients is −3.7 pC/N.", "Those oversensitive figures came out as follows: the hydrostatic coefficient 2.9 pC/N.", "The remaining notes are on the crystal's structure and ground state.", "The crystal lies 96 meV per atom above another structure of this formula, one from the Materials Project in space group P4_2/mnm."]}, "run_times": {"this_property": ["r²SCAN DFPT Γ-point phonons, permittivity and Born charges with their ground state (12 atoms, 45 k-points, further k-points of its own for the field's response): 14 s on 16 vCPUs (AMD EPYC).", "r²SCAN single point with Berry-phase polarisation, 7 runs (12 atoms, 5×5×5 k-mesh): 17 to 27 s each on 4 vCPUs (Intel Xeon), summing to 2.8 min.", "Together these used 15 vCPU-minutes."]}}